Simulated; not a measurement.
{"formula": "Y2ZnGe2", "space_group": "C2/m", "property": "magnetic ground state among collinear orders", "method": {"name": "r²SCAN", "program": "dft", "known_error": "On metals with no moment on V to Ni or in an f shell in our tests, it told rightly whether a magnet has a net moment or is an antiferromagnet in 4 of 7, gave moments to 7 of 18 that have no magnetic order, and made weak magnets' moments several times too large. Its competing phases and elements may have used any of our builds. Put on one zero, their energies agreed within 0.13 meV per atom in nine of ten, but about one magnetic run in fifty ended in another state."}, "notes": ["The moments are spins alone, and a site's is that within a sphere whose radius is about 0.4 of its atom's shortest bond.", "A label such as Y1 counts that element's sites, in the structure's order."], "caution": "Some of these results are doubtful; see the notes after them.", "values": {"magnetic_order": "antiferromagnetic", "kind_of_order_is_decided_in_this_method": true, "net_moment_μB_per_formula_unit": 0.0, "site_moments_μB": {"Y1": [0.06, -0.06], "Y2": [0.08, -0.08]}, "list_of_orders": [{"order": "the ground state's order", "energy_meV_per_magnetic_atom": -7.6}, {"order": "no moments", "energy_meV_per_magnetic_atom": 0}]}, "structure": {"cell": {"a": 10.909, "b": 4.217, "c": 10.209, "beta": 116.69}, "sites": [["Y", "4i", 0.002, 0, 0.1739], ["Y", "4i", 0.1858, 0, 0.6042], ["Zn", "4i", 0.2919, 0, 0.1544], ["Ge", "4i", 0.3499, 0, 0.9276], ["Ge", "4i", 0.4692, 0, 0.6088]], "relaxed_in": "r²SCAN", "starting_structure": "a calculated one from the Alexandria database"}, "ground_state": {"method": "r²SCAN", "program": "dft", "energy_above_hull_meV_per_atom": 68}, "notes_on_the_results": {"notes": ["By their coarse meshes of k-points, the list's energies can be several meV off.", "Spins are opposed in all of the Y1–Y1 pairs at 3.53 Å and in all of the Y2–Y2 pairs at 3.64 Å. Only some starts reach its moments, and DFT often gives such a metal moments that the real one lacks, so this one's may not be real.", "This is the lowest state found from eight collinear starts. The list's distances and energies, per Y, are from rougher runs with fewer k-points, on the structure relaxed from parallel spins. With the two compared states relaxed and with the full k-points, this state lies 8.4 meV per Y below the state without moments."]}}